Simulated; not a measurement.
{"formula": "Ni31Si12", "space_group": "P321", "property": "formation and cohesive energy", "units": {"formation energy": "eV per atom", "cohesive energy": "eV per atom"}, "notes": ["The measured volume is a single paper's, mostly at room temperature, and other papers' can differ from it by 1 or 2%.", "These energies are for 0 K, without zero-point motion, and without spin–orbit coupling unless their method names it.", "The starting structure is a measured one from the Crystallography Open Database, with 43 atoms in the primitive cell.", "Each ground state has the lowest of a few collinear magnetic orders, which needn't be the real crystal's.", "A method without structure_from relaxed the crystal itself. Its time sums all of its runs on this crystal, with any search of magnetic orders. A method with structure_from starts from that ground state, whose runs its time leaves out, and so does one with relaxed_again_from, which then relaxes the crystal by its own method. Runs on elements and free atoms, which many crystals share, are mostly left out too. Machines differ, so like runs' times can differ severalfold. K-points are counted before symmetry."], "notes_on_several_methods": [{"methods": ["B3LYP", "HSE06", "HSE06+D3", "HSEsol", "PBE0", "r²SCAN0", "r²SCANh"], "note": "Elemental Ni's magnetic order and energy are in doubt, since its d orbitals have several states. In our tests in HSE06, a ferromagnet of lower symmetry lay 0.05 eV per atom below the cubic one that was compared."}], "calculated": {"the local density approximation": [{"method": "LDA", "program": "our DFT code", "notes": ["Its PAW files were made for PBE, and in tests two programs' LDA formation energies typically differed by 0.01 eV per atom, and by 0.02 in oxides."], "values": {"formation energy": -0.572}, "volume_above_measured_percent": -6.5, "magnetic_order": "none", "vCPU_hours": 2.8, "longest_run": "Our DFT code, LDA single point with band energies (43 atoms, 144 k-points, bands at 69 k-points): 4.9 min on 16 vCPUs (Intel Xeon)"}], "GGAs": [{"method": "AM05", "program": "VASP 6.6.1", "values": {"formation energy": -0.583}, "volume_above_measured_percent": -3.9, "magnetic_order": "none"}, {"method": "BLYP", "program": "our DFT code", "values": {"formation energy": -0.323}, "volume_above_measured_percent": 5.3, "magnetic_order": "none", "vCPU_hours": 2.4, "longest_run": "Our DFT code, BLYP single point with band energies (43 atoms, 144 k-points, bands at 69 k-points): 5.0 min on 16 vCPUs (Intel Xeon)"}, {"method": "PBE", "program": "our DFT code", "values": {"formation energy": -0.488}, "volume_above_measured_percent": 0.2, "magnetic_order": "none", "vCPU_hours": 1.3, "longest_run": "Our DFT code, PBE single point (43 atoms, 36 k-points, spin-polarised): 94 s on 4 vCPUs (Intel Xeon)"}, {"method": "PBEsol", "program": "our DFT code", "values": {"formation energy": -0.553}, "volume_above_measured_percent": -3.7, "magnetic_order": "none", "vCPU_hours": 1.4, "longest_run": "Our DFT code, PBEsol single point with band energies (43 atoms, 144 k-points, bands at 69 k-points): 92 s on 16 vCPUs (AMD EPYC)"}, {"method": "revPBE", "program": "our DFT code", "values": {"formation energy": -0.468}, "volume_above_measured_percent": 1.9, "magnetic_order": "none", "vCPU_hours": 5.4, "longest_run": "Our DFT code, revPBE relaxation (43 atoms, 108 k-points, 6 steps): 3.0 min on 16 vCPUs (Intel Xeon)"}, {"method": "RPBE", "program": "our DFT code", "values": {"formation energy": -0.46}, "volume_above_measured_percent": 2.6, "magnetic_order": "none", "vCPU_hours": 6.0, "longest_run": "Our DFT code, RPBE relaxation (43 atoms, 108 k-points, 6 steps): 3.2 min on 16 vCPUs (Intel Xeon)"}], "GGAs with dispersion forces": [{"method": "BEEF-vdW", "program": "VASP 6.6.1", "values": {"formation energy": -0.46}, "volume_above_measured_percent": 1.3, "magnetic_order": "none"}, {"method": "optB86b-vdW", "program": "VASP 6.6.1", "values": {"formation energy": -0.482}, "volume_above_measured_percent": -1.5, "magnetic_order": "none"}, {"method": "optB88-vdW", "program": "VASP 6.6.1", "values": {"formation energy": -0.42}, "volume_above_measured_percent": 0.4, "magnetic_order": "none"}, {"method": "PBE+D3", "program": "our DFT code", "values": {"formation energy": -0.556}, "volume_above_measured_percent": -3.4, "magnetic_order": "none", "vCPU_hours": 1.7, "longest_run": "Our DFT code, PBE+D3 relaxation (43 atoms, 108 k-points, 6 steps): 2.5 min on 16 vCPUs (Intel Xeon)"}, {"method": "rev-vdW-DF2", "program": "VASP 6.6.1", "values": {"formation energy": -0.481}, "volume_above_measured_percent": -1.2, "magnetic_order": "none"}, {"method": "revPBE+D3", "program": "our DFT code", "values": {"formation energy": -0.605}, "volume_above_measured_percent": -5.1, "magnetic_order": "none", "vCPU_hours": 1.7, "longest_run": "Our DFT code, revPBE+D3 single point with band energies (43 atoms, 144 k-points, bands at 69 k-points): 1.7 min on 16 vCPUs (Intel Xeon)"}, {"method": "rVV10", "program": "VASP 6.6.1", "values": {"formation energy": -0.414}, "volume_above_measured_percent": 1.4, "magnetic_order": "none"}, {"method": "vdW-DF-cx", "program": "VASP 6.6.1", "values": {"formation energy": -0.516}, "volume_above_measured_percent": -2.6, "magnetic_order": "none"}, {"method": "vdW-DF2", "program": "VASP 6.6.1", "values": {"formation energy": -0.265}, "volume_above_measured_percent": 7.7, "magnetic_order": "none"}, {"method": "vdW-DF3-opt2", "program": "VASP 6.6.1", "values": {"formation energy": -0.486}, "volume_above_measured_percent": -1.5, "magnetic_order": "none"}], "meta-GGAs": [{"method": "LAK", "program": "VASP 6.6.1", "values": {"formation energy": -0.347}, "volume_above_measured_percent": 0.5, "magnetic_order": "none"}, {"method": "MS2", "program": "VASP 6.6.1", "values": {"formation energy": -0.379}, "volume_above_measured_percent": -3.9, "magnetic_order": "none"}, {"method": "OFR2", "program": "VASP 6.6.1", "notes": ["In our tests this functional took one or more elements, which it isn't run on, to energies that seem too low by over 0.1 eV per atom. A compound could do the same."], "values": {"formation energy": -0.468}, "volume_above_measured_percent": -3.5, "magnetic_order": "none"}, {"method": "revTPSS", "program": "VASP 6.6.1", "notes": ["In our tests this functional took one or more elements, which it isn't run on, to energies that seem too low by over 0.1 eV per atom. A compound could do the same."], "values": {"formation energy": -0.553}, "volume_above_measured_percent": -4.3, "magnetic_order": "none"}, {"method": "r²SCAN", "program": "our DFT code", "values": {"formation energy": -0.466, "cohesive energy": 5.12}, "volume_above_measured_percent": -3.3, "magnetic_order": "none", "vCPU_hours": 5.7, "longest_run": "Our DFT code, r²SCAN single point (86 atoms, 54 k-points, spin-polarised, light settings): 3.1 min on 16 vCPUs (AMD EPYC)"}, {"method": "r²SCAN", "program": "VASP 6.6.1", "values": {"formation energy": -0.463, "cohesive energy": 5.11}, "volume_above_measured_percent": -3.4, "magnetic_order": "none"}, {"method": "r²SCAN+D3", "program": "our DFT code", "values": {"formation energy": -0.5}, "volume_above_measured_percent": -4.8, "magnetic_order": "none", "vCPU_hours": 6.7, "longest_run": "Our DFT code, r²SCAN+D3 single point (43 atoms, 81 k-points, spin-polarised, light settings): 2.6 min on 16 vCPUs (Intel Xeon)"}, {"method": "r²SCAN+D4", "program": "our DFT code", "values": {"formation energy": -0.491}, "volume_above_measured_percent": -4.2, "magnetic_order": "none", "vCPU_hours": 5.7, "longest_run": "Our DFT code, r²SCAN+D4 single point (86 atoms, 54 k-points, spin-polarised, light settings): 6.3 min on 16 vCPUs (Intel Xeon)"}, {"method": "r²SCAN+rVV10", "program": "our DFT code", "values": {"formation energy": -0.477, "cohesive energy": 5.36}, "volume_above_measured_percent": -4.1, "magnetic_order": "none", "vCPU_hours": 6.4, "longest_run": "Our DFT code, r²SCAN+rVV10 single point (86 atoms, 54 k-points, spin-polarised, light settings): 3.1 min on 16 vCPUs (Intel Xeon)"}], "hybrid functionals": [{"method": "B3LYP", "program": "our DFT code", "values": {"formation energy": -0.361}, "volume_above_measured_percent": 0.8, "magnetic_order": "none", "vCPU_hours": 25, "longest_run": "Our DFT code, B3LYP single point (43 atoms, 18 k-points, spin-polarised): 13 min on 32 vCPUs (Intel Xeon)"}, {"method": "HSE06", "program": "our DFT code", "values": {"formation energy": -0.463}, "volume_above_measured_percent": -3.5, "magnetic_order": "none", "vCPU_hours": 23, "longest_run": "Our DFT code, HSE06 relaxation (43 atoms, 18 k-points, 5 steps): 20 min on 32 vCPUs (Intel Xeon)", "notes_on_the_results": {"notes": ["Its formation energy is from fcc Ni (space group Fm-3m, antiferromagnetic in the lowest state that our search found in HSE06, unlike the real metal) and Si (space group Fd-3m)."]}}, {"method": "HSE06+D3", "program": "our DFT code", "values": {"formation energy": -0.572}, "volume_above_measured_percent": -7.6, "magnetic_order": "none", "vCPU_hours": 28, "longest_run": "Our DFT code, HSE06+D3 single point (43 atoms, 18 k-points, spin-polarised): 23 min on 32 vCPUs (Intel Xeon)"}, {"method": "HSEsol", "program": "our DFT code", "values": {"formation energy": -0.537}, "volume_above_measured_percent": -6.1, "magnetic_order": "none", "vCPU_hours": 27, "longest_run": "Our DFT code, HSEsol relaxation (43 atoms, 18 k-points, 5 steps): 21 min on 32 vCPUs (Intel Xeon)"}, {"method": "PBE0", "program": "our DFT code", "values": {"formation energy": -0.468}, "volume_above_measured_percent": -3.7, "magnetic_order": "none", "vCPU_hours": 27, "longest_run": "Our DFT code, PBE0 single point (43 atoms, 18 k-points, spin-polarised): 17 min on 32 vCPUs (AMD EPYC)", "notes_on_the_results": {"notes": ["Its formation energy is from fcc Ni (space group Fm-3m, antiferromagnetic in the lowest state that our search found in PBE0, unlike the real metal) and Si (space group Fd-3m)."]}}, {"method": "r²SCAN0", "program": "our DFT code", "values": {"formation energy": -0.367}, "volume_above_measured_percent": -3.5, "magnetic_order": "ferrimagnetic", "vCPU_hours": 348, "longest_run": "Our DFT code, r²SCAN0 relaxation (43 atoms, 18 k-points, spin-polarised, 8 steps): 6.7 h on 32 vCPUs (Intel Xeon)", "notes_on_the_results": {"notes": ["Its formation energy is from fcc Ni (space group Fm-3m, antiferromagnetic in the lowest state that our search found in r²SCAN0, unlike the real metal) and Si (space group Fd-3m)."]}}, {"method": "r²SCANh", "program": "our DFT code", "values": {"formation energy": -0.472}, "volume_above_measured_percent": -4.4, "magnetic_order": "none", "vCPU_hours": 21, "longest_run": "Our DFT code, r²SCANh single point (43 atoms, 18 k-points, spin-polarised): 12 min on 32 vCPUs (Intel Xeon)"}]}, "without_a_value": [{"methods": ["SCAN in VASP"], "why": "Our set-up doesn't run it."}, {"methods": ["PBE+U in our DFT code"], "why": "Our set-up doesn't run it: PBE+U's Hubbard U and elements' energies were fitted to oxides, and don't hold in an alloy."}]}